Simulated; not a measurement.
{"formula": "KInP2S7", "space_group": "C2", "property": "core-level shift in X-ray photoemission", "of": {"line": "In 3d", "reference": "indium, in space group 139"}, "method": {"name": "r²SCAN without spin–orbit coupling, with a core electron taken out of one atom in a supercell of 33 atoms, and the valence electrons relaxed (ΔSCF). Our own script subtracts the reference crystal's result", "program": "VASP 6.6.1, with our DFT code and pydefect 0.10.1 for a charged supercell's images", "known_error": "In our tests on 31 lines of mostly covalent crystals with a gap and no oxygen or halogen, it missed the measured shifts by 0.3 eV on average, usually too high, and by about 0.9 in diamond, AlN and ZnS, while in ionic oxides most shifts were about 1 eV too high."}, "notes": ["The hole leaves the supercell charged. The screening part includes a correction of +0.49 eV for its periodic images, with the electrons' permittivity of 3.8 to 5.0 that our DFT code gives in r²SCAN.", "Counted from the valence band's top, as the known error's measurements of such crystals are too, a shift tells as much of that top as of the atom's charge. Counted from the Fermi level, as most spectra are, the line would lie higher by up to that top's real distance from the conduction band. The top is r²SCAN's, whose error differs between kinds of state, so a small shift between two crystals with unlike tops may be the functional's.", "A positive shift is a higher binding energy than the reference's. The initial-state part is from the level's depth in the ground state, and the screening part is positive where the hole is screened less well than in the reference. Satellites, vibrations and surfaces are left out.", "The level's depth is from the crystal's own cell, and the screening part from two runs of the supercell with the same settings, with the hole and without. There the hole's atom is a species of its own, and the others may have softer PAW files.", "The reference was calculated at its measured structure.", "The remaining notes are on the crystal's structure and ground state.", "The gap in r²SCAN is typically 20 to 30% too narrow, by our tests."], "values": {"binding_energy_from_the_valence_band_top_eV": 443.86, "binding_energy_shift_eV": -0.04, "initial_state_part_eV": -1.14, "screening_part_eV": 1.1, "counted_from": "the valence band's top", "reference_counted_from": "the Fermi level"}, "structure": {"cell": {"a": 8.796, "b": 10.097, "c": 6.415, "beta": 98.08}, "sites": [["K", "2a", 0, 0, 0], ["In", "2b", 0, 0.5846, 0.5], ["P", "4c", 0.2003, 0.2471, 0.586], ["S", "2b", 0, 0.1257, 0.5], ["S", "4c", 0.1493, 0.4095, 0.748], ["S", "4c", 0.1726, 0.6248, 0.2072], ["S", "4c", 0.197, 0.772, 0.6721]], "relaxed_in": "r²SCAN", "starting_structure": "a measured one from the Crystallography Open Database"}, "ground_state": {"method": "r²SCAN", "program": "our DFT code", "energy_above_hull_meV_per_atom": 0, "magnetic_order": "none"}, "run_times": {"this_property": ["Our DFT code, r²SCAN DFPT permittivity and Born charges with their ground state (11 atoms, 75 k-points, further k-points of its own for the field's response): 19 s on 16 vCPUs (AMD EPYC).", "pydefect, image-charge correction: 2 s on 4 vCPUs (AMD EPYC).", "Its runs, timed or not, include those on its reference."]}}